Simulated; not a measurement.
{"formula": "Ni(N2H5)2(SO4)2", "space_group": "P-1", "property": "electric field gradients and quadrupole couplings", "method": {"name": "r²SCAN+U+rVV10 (U = 2.4 eV on Ni)", "program": "our DFT code", "known_error": "In our tests on 74 crystals, none a known magnet or with a U, 83 quadrupole couplings lay typically 10% from the measured ones, but small ones can be far off, and in four salts with nearly degenerate d orbitals Fe's Mössbauer splittings were mostly 1.6 to 3 times too large."}, "notes": ["The gradients are for atoms at rest. Vzz is the tensor's principal value of largest size. A coupling is the size of eQVzz/h, for the isotope's tabulated quadrupole moment Q (Stone, IAEA, INDC(NDS)-0833, 2021). A site's number counts its element's sites in the structure's order.", "The gradient at Ni is less sure than the known error says. In our repeats of gradients over 0.3 × 10²¹ V/m² that passed our other checks, our DFT code's and VASP's sizes differed by over a quarter at 17 of 48 sites of Ni and 12 of 44 of Ir, against 4% of all others.", "The gradients are those of the magnetic state, whose order, uneven filling of the orbitals or slight distortion can give a site a gradient or an asymmetry that the structure's symmetry forbids. Where it makes a site's atoms differ, the largest is given. An NQR line leaves out the hyperfine field of that order, which would split it.", "Our tests had no ²H, and no ¹⁴N in a molecule. Where water or a CH₃, NH₃ or NH₄ group turns, a measured coupling is an average, and can be far smaller.", "The remaining notes are on the crystal's structure and ground state.", "In our tests on oxides of divalent Mn or Ni, the gap in r²SCAN with a U was mostly too narrow, by up to 1.8 eV.", "r²SCAN+U+rVV10 can choose the wrong magnetic order, or give one to a crystal that really has none."], "structure": {"cell": {"a": 5.234, "b": 5.774, "c": 7.217, "alpha": 89.65, "beta": 105.53, "gamma": 99.59}, "sites": [["Ni", "1a", 0, 0, 0], ["N", "2i", 0.0721, 0.8394, 0.2624], ["N", "2i", 0.2286, 0.6535, 0.2815], ["H", "2i", 0.1093, 0.2366, 0.7182], ["H", "2i", 0.1668, 0.951, 0.3788], ["H", "2i", 0.1166, 0.5112, 0.1932], ["H", "2i", 0.2766, 0.6019, 0.4238], ["H", "2i", 0.402, 0.7144, 0.2437], ["S", "2i", 0.3667, 0.7608, 0.7884], ["O", "2i", 0.1487, 0.7374, 0.8903], ["O", "2i", 0.3143, 0.5457, 0.6632], ["O", "2i", 0.359, 0.97, 0.6713], ["O", "2i", 0.3709, 0.226, 0.0658]], "relaxed_in": "r²SCAN+U+rVV10 (U = 2.4 eV on Ni)", "starting_structure": "a measured one from the Crystallography Open Database"}, "values": {"sites": {"Ni": {"Vzz_1e21_V_per_m2": -6.29, "asymmetry": 0.3, "isotope": "61Ni", "quadrupole_coupling_size_MHz": 24.6, "highest_NQR_line_MHz": 12.5}, "N1": {"Vzz_1e21_V_per_m2": 10.4, "asymmetry": 0.79, "Vzz_axis": "towards a neighbouring N", "isotope": "14N", "quadrupole_coupling_size_MHz": 5.15, "highest_NQR_line_MHz": 4.87}, "N2": {"Vzz_1e21_V_per_m2": 6.52, "asymmetry": 0.11, "Vzz_axis": "towards a neighbouring N", "isotope": "14N", "quadrupole_coupling_size_MHz": 3.22, "highest_NQR_line_MHz": 2.51}, "H1": {"Vzz_1e21_V_per_m2": 3.11, "asymmetry": 0.11, "isotope": "2H", "quadrupole_coupling_size_MHz": 0.215, "highest_NQR_line_MHz": 0.167}, "H2": {"Vzz_1e21_V_per_m2": 3.17, "asymmetry": 0.14, "isotope": "2H", "quadrupole_coupling_size_MHz": 0.219, "highest_NQR_line_MHz": 0.172}, "H3": {"Vzz_1e21_V_per_m2": 2.59, "asymmetry": 0.09, "isotope": "2H", "quadrupole_coupling_size_MHz": 0.179, "highest_NQR_line_MHz": 0.138}, "H4": {"Vzz_1e21_V_per_m2": 2.3, "asymmetry": 0.08, "isotope": "2H", "quadrupole_coupling_size_MHz": 0.159, "highest_NQR_line_MHz": 0.122}, "H5": {"Vzz_1e21_V_per_m2": 3.05, "asymmetry": 0.06, "isotope": "2H", "quadrupole_coupling_size_MHz": 0.211, "highest_NQR_line_MHz": 0.161}, "S": {"Vzz_1e21_V_per_m2": 1.15, "asymmetry": 0.56, "isotope": "33S", "quadrupole_coupling_size_MHz": 1.93, "highest_NQR_line_MHz": 1.02}, "O1": {"Vzz_1e21_V_per_m2": 14.0, "asymmetry": 0.25, "isotope": "17O", "quadrupole_coupling_size_MHz": 8.69, "highest_NQR_line_MHz": 2.57}, "O2": {"Vzz_1e21_V_per_m2": 13.4, "asymmetry": 0.12, "isotope": "17O", "quadrupole_coupling_size_MHz": 8.32, "highest_NQR_line_MHz": 2.49}, "O3": {"Vzz_1e21_V_per_m2": 13.2, "asymmetry": 0.04, "isotope": "17O", "quadrupole_coupling_size_MHz": 8.19, "highest_NQR_line_MHz": 2.46}, "O4": {"Vzz_1e21_V_per_m2": 14.0, "asymmetry": 0.13, "isotope": "17O", "quadrupole_coupling_size_MHz": 8.69, "highest_NQR_line_MHz": 2.6}}}, "ground_state": {"method": "r²SCAN+U+rVV10", "program": "our DFT code", "energy_above_hull_meV_per_atom": 85, "magnetic_order": "antiferromagnetic"}, "notes_on_the_results": {"notes": ["By Löwdin's projections, N1's p orbital along the axis of Vzz holds 1.02 electrons, and the two across it 1.54 each on average; N2's p orbital along the axis of Vzz holds 1.11 electrons, and the two across it 1.43 each on average. These counts move charge from anions to cations, so they compare only between sites with like neighbours, and to about 0.03 electron. In our tests such counts followed large changes of a gradient, but not always those of about 10%."]}, "run_times": {"this_property": ["Our DFT code, r²SCAN+U+rVV10 single point with electric field gradients (50 atoms, 112 k-points, spin-polarised): 71 s on 16 vCPUs (AMD EPYC).", "Our DFT code, r²SCAN+U+rVV10 single point (50 atoms, 112 k-points, spin-polarised): 93 s on 16 vCPUs (AMD EPYC).", "Together these used 44 vCPU-minutes."]}}